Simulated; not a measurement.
{"formula": "TlPSeS2", "space_group": "Immm", "property": "refractive index and optical absorption", "method": {"name": "r²SCAN+rVV10 by independent particles, moved to HSE06's gap, without excitons, local fields, phonons or spin–orbit coupling", "program": "dft", "known_error": "In our tests on 54 crystals with direct gaps over 1.2 eV, it missed the refractive index measured below the gap by 3% on average, while Abbe numbers were about a quarter too high, and absorption near the edge was often only half the measured."}, "notes": ["Local fields, which are strong in a molecule or a molecular ion, would lower the index most along its bonds, and can halve the birefringence. If p, d or f levels of Tl form a band edge, spin–orbit coupling mixes them, which can brighten a weak or forbidden transition, though not one that parity forbids, and can shrink the spread between polarisations.", "The onsets share the error of HSE06's gap. In our tests on 150 semiconductors to which it gave 1 to 4 eV, HSE06 missed the measured gap by 0.3 eV on average, and was up to about 1 eV too narrow in ionic ones.", "The remaining notes are on the crystal's structure and ground state.", "The gap in r²SCAN+rVV10 is typically 20 to 30% too narrow, by our tests."], "structure": {"cell": {"a": 6.935, "b": 7.837, "c": 9.277}, "sites": [["Tl", "4g", 0, 0.2619, 0], ["P", "4i", 0, 0, 0.331], ["Se", "4h", 0, 0.2147, 0.5], ["S", "8m", 0.2427, 0, 0.2183]], "relaxed_in": "r²SCAN+rVV10", "starting_structure": "a calculated one, made by putting other elements into a structure from the Materials Project or the Crystallography Open Database and relaxing it with the learned potential PET-OMat"}, "values": {"refractive_index_at_long_wavelengths": 2.59, "electronic_permittivity": 6.68, "refractive_index_at_589_nm": 2.83, "refractive_index_at_589_nm_by_polarisation": {"along a": 2.87, "along b": 2.7, "along c": 2.91}, "birefringence_at_long_wavelengths": 0.18, "birefringence_at_589_nm": 0.207, "abbe_number": null, "onset_of_direct_absorption_at_1_per_μm_eV": 2.37, "onset_above_band_gap_eV": 0.22, "onset_of_direct_absorption_at_10_per_μm_eV": 2.9, "direct_absorption_at_589_nm_per_μm": 0, "efficiency_of_an_ideal_solar_cell_0.5_μm_thick_by_direct_absorption_percent": 14.9}, "ground_state": {"method": "r²SCAN+rVV10", "program": "dft", "energy_above_hull_meV_per_atom": 7, "magnetic_order": "none"}, "notes_on_the_results": {"notes": ["Every transition is moved up by 0.67 eV, which makes the least direct gap 2.16 eV, as in HSE06. That is also its band gap, to within 0.02 eV.", "The transition across r²SCAN+rVV10's least direct gap, at Γ, is forbidden or nearly so: its Kane energy 2|p|²/m is under 0.01 eV. The first transition at that point whose mean Kane energy is 1 eV or more lies 1.02 eV higher.", "Some polarisation reaches 1 per μm at 2.24 eV, and at 2.46 eV all of them do, a spread of 0.22 eV. By axis, it is first reached at 2.24 eV along a, 2.46 eV along b and 2.44 eV along c.", "Up to 9 eV, the mean ε₂, smoothed by 0.1 eV, has peaks of 12 at 5.3 eV and 7.3 at 8.1 eV.", "The mean index rises by 0.2541 from 656 to 486 nm, for an Abbe number of 7.2, which doesn't count, since the crystal absorbs at or near those wavelengths.", "Sunlight (AM1.5G) offers 11.5 mA/cm² above the band gap of 2.15 eV, of which a film 500 nm thick on a mirror, with no reflection at its front, absorbs 8.8. With only the radiative loss of a perfect absorber with that gap, a film's efficiency would be 14.9%.", "The remaining notes are on the crystal's structure and ground state.", "The crystal's strongest bonds, judged by their lengths, formed chains before its relaxation, and now form a three-dimensional network."]}, "run_times": {"this_property": ["HSE06 single point (10 atoms, 4×4×4 k-mesh): 13 s on 16 vCPUs (AMD EPYC).", "r²SCAN+rVV10 single point with independent-particle optics (10 atoms, 72 k-points, 36-point k-mesh for the optics, 93 bands, k·p interpolation between the k-points): 48 s on 4 vCPUs (Intel Xeon).", "r²SCAN+rVV10 single point with independent-particle optics (10 atoms, 72 k-points, 1 k-point for the optics, 16 empty bands): 27 s on 4 vCPUs (Intel Xeon).", "Together these used 8.5 vCPU-minutes."]}}